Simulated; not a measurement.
{"formula": "C8H7NO6", "space_group": "P2_1/m", "property": "spin–orbit splittings at the band edges", "method": {"name": "r²SCAN with spin–orbit coupling", "program": "dft", "known_error": "In our tests on 11 semiconductors with no atom heavier than tellurium, r²SCAN's split-off energies were typically 5% under the measured ones (in Carrier and Wei, arXiv:cond-mat/0403409), while its gaps are usually too narrow, and its spin splittings have had only one test against measurement (Sakano et al., arXiv:1205.3005)."}, "notes": ["The bands, and so the gap, were made self-consistent with spin–orbit coupling, with no atom moved.", "The crystal has an inversion, which with time reversal keeps every level twofold, so no band's spins are split.", "Coordinates of k are in the reciprocal axes of the conventional cell.", "The remaining notes are on the crystal's structure and ground state.", "In a crystal of molecules, the gap in r²SCAN+rVV10 was typically 35 to 45% narrower than by G₀W₀ in our tests."], "structure": {"cell": {"a": 8.412, "b": 5.686, "c": 8.686, "beta": 101.04}, "sites": [["C", "2e", 0.0133, 0.25, 0.2296], ["C", "2e", 0.2417, 0.25, 0.8328], ["C", "2e", 0.4067, 0.25, 0.7939], ["C", "2e", 0.4288, 0.25, 0.6387], ["C", "2e", 0.5411, 0.25, 0.9134], ["C", "2e", 0.5846, 0.25, 0.6081], ["C", "2e", 0.7153, 0.25, 0.7321], ["C", "2e", 0.8646, 0.25, 0.3099], ["H", "2e", 0.0189, 0.25, 0.4994], ["H", "2e", 0.1307, 0.25, 0.0137], ["H", "2e", 0.3242, 0.25, 0.5435], ["H", "2e", 0.535, 0.25, 0.0362], ["H", "2e", 0.6067, 0.25, 0.4893], ["H", "2e", 0.7909, 0.25, 0.9712], ["H", "2e", 0.8402, 0.25, 0.7181], ["O", "2e", 0.1185, 0.25, 0.7312], ["O", "2e", 0.1478, 0.25, 0.3167], ["O", "2e", 0.2449, 0.25, 0.9836], ["O", "2e", 0.7253, 0.25, 0.2398], ["O", "2e", 0.9008, 0.25, 0.4643], ["O", "2e", 0.981, 0.25, 0.0805], ["N", "2e", 0.6897, 0.25, 0.8795]], "relaxed_in": "r²SCAN+rVV10", "starting_structure": "a measured one from the Crystallography Open Database"}, "values": {"r²SCAN_gap_without_the_coupling_eV": 3.0, "r²SCAN_gap_with_the_coupling_eV": 3.0, "valence_top_at": "zone-boundary point k = (0.5, 0.5, 0)", "conduction_bottom_at": "zone-boundary point k = (0.5, 0, −0.5)", "valence_spin_splitting_meV": 0, "valence_spin_splitting_coefficient_α_eV_Å": 0, "conduction_spin_splitting_meV": 0, "conduction_spin_splitting_coefficient_α_eV_Å": 0}, "ground_state": {"method": "r²SCAN+rVV10", "program": "dft", "energy_above_hull_meV_per_atom": 172, "magnetic_order": "none"}, "notes_on_the_results": {"notes": ["Without the coupling, neither edge is a threefold level that lies clear of the other bands, so no split-off energy is given.", "The remaining notes are on the crystal's structure and ground state.", "Its volume ends 7% smaller than in the measured structure from which it began. The calculation leaves out thermal and zero-point expansion."]}, "run_times": {"this_property": ["r²SCAN single point (44 atoms, 24 k-points): 15 s on 4 vCPUs (AMD EPYC).", "r²SCAN single point (44 atoms, 120 k-points): 12 s on 16 vCPUs (AMD EPYC).", "r²SCAN single point with band energies, 2 runs (44 atoms, 24 k-points): 9 s (bands at 17 k-points) and 14 s (bands at 48 k-points) on 16 vCPUs (AMD EPYC).", "r²SCAN+SOC single point with band energies (44 atoms, 24 k-points, with a search for the band edges over many further k-points): 18 s on 16 vCPUs (AMD EPYC).", "Together these used 15 vCPU-minutes."]}}